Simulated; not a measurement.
{"formula": "RbYVCl6", "space_group": "P-31c", "property": "relaxed structure and formation energy", "method": {"name": "r²SCAN+U+rVV10 (U = 1 eV on V)", "program": "dft", "known_error": "On oxides and halides with a U in our tests, it missed measured formation enthalpies by 0.03 eV per atom and volumes by 2% on average. Its competing phases and elements may have used any of our builds. Put on one zero, their energies agreed within 0.13 meV per atom in nine of ten, but about one magnetic run in fifty ended in another state."}, "notes": ["A learned potential took the relaxation's first steps, and DFT finished it. No distortion of lower symmetry was looked for, except any that an order of spins or orbitals brings, so the crystal may be unstable against one.", "The hull is built from a list of measured and predicted phases of these elements, in the same method. Most of those were relaxed by a learned potential and then loosely by DFT, which in a few left the potential's cell as it was.", "The energies of the metals with a U, and of O₂, F₂ and Cl₂, each have a shift that is fitted to measured formation enthalpies.", "The formation energy is relative to bcc Rb, hcp Y (ferromagnetic in r²SCAN+rVV10, unlike the real metal; the moments lower that metal by about 40 meV per Y atom), V's fitted energy and Cl₂'s fitted energy.", "Our list of phases has no other structure of this formula, so none was compared.", "In our tests on five chlorides and bromides, the gap in r²SCAN with a U was up to 1.5 eV too narrow.", "r²SCAN+U+rVV10 can choose the wrong magnetic order, or give one to a crystal that really has none."], "caution": "Some of these results are doubtful; see the notes after them.", "structure": {"cell": {"a": 6.624, "c": 14.452}, "sites": [["Rb", "2b", 0, 0, 0], ["Y", "2c", "1/3", "2/3", 0.25], ["V", "2d", "2/3", "1/3", 0.25], ["Cl", "12i", 0.0155, 0.3728, 0.6484]], "relaxed_in": "r²SCAN+U+rVV10 (U = 1 eV on V)", "before_relaxation": {"source": "a calculated one from the Alexandria database", "space_group": "P-31c", "cell": {"a": 6.673, "c": 14.937}, "sites": [["Rb", "2b", 0, 0, 0], ["Y", "2c", "1/3", "2/3", 0.25], ["V", "2d", "2/3", "1/3", 0.25], ["Cl", "12i", 0.0182, 0.3765, 0.6514]]}}, "values": {"formation_energy_eV_per_atom": -2.21, "energy_above_hull_meV_per_atom": 37, "band_gap_eV": 3.3, "gap_is_direct": false, "least_direct_gap_eV": 3.33, "density_g_per_cm3": 2.65, "volume_Å3_per_atom": 30.51, "magnetic_order": "ferromagnetic", "kind_of_order_is_decided_in_this_method": false, "net_moment_μB_per_formula_unit": 3.0, "dimensions_of_bonding": 3, "is_polar": false, "nearest_neighbours_Å": {"V–Cl": 2.51, "Y–Cl": 2.64, "Rb–Cl": 3.23}, "neighbours": {"Rb": "6 Cl at 3.23 Å [RbCl₆ octahedron, angles 81 to 99°]", "Y": "6 Cl at 2.64 Å [YCl₆ octahedron, angles 81 to 95°]", "V": "6 Cl at 2.51 Å [VCl₆ octahedron, angles 87 to 95°]", "Cl": "1 V at 2.51 Å, 1 Y at 2.64 Å and 1 Rb at 3.23 Å"}, "shortest_distances_of_other_pairs_Å": {"Y–V": 3.82}, "lowest_mixture_of_other_formulas": [{"formula": "RbY2Cl7", "space_group": "Pnma", "share_of_atoms": 0.556, "formation_energy_eV_per_atom": -2.593, "structure_is_from": "the Materials Project"}, {"formula": "RbVCl3", "space_group": "P6_3/mmc", "share_of_atoms": 0.278, "formation_energy_eV_per_atom": -1.929, "structure_is_from": "the Materials Project"}, {"formula": "VCl2", "space_group": "P-3m1", "share_of_atoms": 0.167, "formation_energy_eV_per_atom": -1.623, "structure_is_from": "the Materials Project"}], "energy_above_that_mixture_meV_per_atom": 37}, "notes_on_the_results": {"notes": ["The lowest orders that were compared lie within 1 meV per magnetic atom of each other, so in this method the crystal would order only below about 10 K, if at all, unless other pairs of spins couple more strongly.", "Through its 6 Cl, Y shares edges with 3 V. Through its 6 Cl, V shares edges with 3 Y. That count leaves out Rb.", "The magnetic order is undecided, since the lowest states are too close to rank with confidence.", "Occupations of the d shells' natural orbitals, out of 1 for each spin, with U = 1 eV on V: V, majority 0.99 × 3, 0.15 × 2 and minority 0.12 × 2, 0.03 × 3.", "The band gap runs from the top of the valence bands at M in the majority spin to the bottom of the conduction bands at M in the other. The least direct gap within one spin lies at M."]}, "run_times": {"relaxation_and_ground_state": ["The learned potential PET-OMat, first guess at the structure, which DFT may not use (18 atoms): 8 s on 4 vCPUs (AMD EPYC).", "r²SCAN+U+rVV10 single point, 3 runs (18 atoms, 32 k-points, spin-polarised): from 15 s (light settings) to 23 s on 4 vCPUs, summing to 54 s.", "r²SCAN+U+rVV10 single point, 6 runs (spin-polarised): from 11 s to 36 s (both of those: 36 atoms, 16 k-points, light settings) on 16 vCPUs, summing to 1.7 min.", "r²SCAN+U+rVV10 relaxation (18 atoms, 32 k-points, spin-polarised, 6 steps): 21 s on 16 vCPUs (AMD EPYC).", "r²SCAN+U+rVV10 single point (18 atoms, 32 k-points, light settings): 18 s on 4 vCPUs (AMD EPYC).", "r²SCAN+U+rVV10 single point with band energies, 3 runs (18 atoms, 75 k-points, spin-polarised): from 9 s (bands at 12 k-points) to 33 s (bands at 44 k-points) on 16 vCPUs, summing to 67 s.", "Together these used 56 vCPU-minutes."]}}